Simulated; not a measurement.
{"formula": "Er2Cu2O5", "space_group": "Pna2_1", "property": "orbital make-up of the electronic states", "method": {"name": "r²SCAN+U (U = 3 eV on Cu), with Löwdin's projections of the states", "program": "our DFT code", "known_error": "In our tests on eleven compounds of Cr to Ni, VASP's U, which acts on other orbitals than our DFT code's, gave the d states 1 to 9 points more of the valence edge, in one made the lowest empty state another band's, and moved the d states' centre up by up to 0.4 eV and the anion's p down by up to 0.6 in the five where those were compared, while another choice of orbitals often changes a share by 10 to 60% of itself."}, "notes": ["Our DFT code projects the states on free atoms' orbitals, made orthogonal by Löwdin's method, and our own script averages over energy, so counts and shares are approximate.", "A shell's centre is the mean energy of the middle 80% of its filled states, over all its element's atoms, and its marks are the means around their 10% and 90% points. Its count includes its share of the bonds, so a formally empty shell has one too.", "What a shell has below the lowest energy that is counted, as in the 2s bands of N, O and F, is left out, so its count can be short.", "Energies are from the valence-band top, and states are counted down to −12 eV. A shell may have gaps between its marks, so its centre is a mean and needn't be a level. Weight in a distant band can pull a mark far out, and the centre too.", "The U lowers the filled states of the shell that it acts on and raises the empty ones, so these figures depend on its size.", "The shares of the highest filled and the lowest empty state are means over any states that are degenerate with them. Those within 0.3 eV can differ, since a flatter band nearby can outweigh that state.", "The rest of the states lies in shells that aren't named, such as most elements' outer s, or in no orbital, as between the atoms. Most metals' empty p shells aren't projected on, so their neighbours' counts and shares take in part of that weight.", "The d shell of Er is wide enough to take in part of the neighbours' states, so its weight in the filled states can be too high.", "The remaining notes are on the crystal's structure and ground state.", "Er is calculated as trivalent, with its 4f electrons held in the core, so their moment and levels are left out. Its PAW file is pslibrary's, regenerated with an added f projector that was set by agreement with VASP.", "In our tests on ten oxides and oxychlorides of divalent Cu, the gap in r²SCAN with a U missed measured ones by 0.4 eV on average, and was from 1.0 too narrow to 0.4 too wide.", "r²SCAN+U can choose the wrong magnetic order, or give one to a crystal that really has none."], "caution": "The crystal's structure or ground state is in some doubt; see the notes after the results.", "structure": {"cell": {"a": 10.737, "b": 3.444, "c": 12.382}, "sites": [["Er", "4a", 0.0428, 0.2199, 0], ["Er", "4a", 0.2075, 0.2198, 0.3295], ["Cu", "4a", 0.011, 0.3411, 0.7168], ["Cu", "4a", 0.2385, 0.1546, 0.6133], ["O", "4a", 0.0718, 0.2788, 0.5663], ["O", "4a", 0.0759, 0.7257, 0.3562], ["O", "4a", 0.1248, 0.3254, 0.1648], ["O", "4a", 0.1744, 0.7216, 0.974], ["O", "4a", 0.1777, 0.2161, 0.7641]], "relaxed_in": "r²SCAN+U (U = 3 eV on Cu)", "starting_structure": "a measured one from the Crystallography Open Database"}, "values": {"filled_shells": {"Er 5d": {"electrons_per_atom": 1.2, "centre_eV": -3.22, "lower_mark_eV": -5.1, "upper_mark_eV": -1.5}, "Cu 3d": {"electrons_per_atom": 9.2, "centre_eV": -3.47, "lower_mark_eV": -5.4, "upper_mark_eV": -1.4}, "O 2p": {"electrons_per_atom": 5.0, "centre_eV": -2.58, "lower_mark_eV": -4.9, "upper_mark_eV": -0.8}}, "shares_within_0.3_eV_of_the_valence_band_top_percent": {"O 2p": 74, "Cu 3d": 21, "Er 5d": 2, "the rest": 3}, "shares_within_0.3_eV_of_the_conduction_band_bottom_percent": {"Cu 3d": 60, "O 2p": 30, "Er 5d": 4, "the rest": 5}, "shares_of_the_highest_filled_state_percent": {"O 2p": 75, "Cu 3d": 21, "Er 5d": 1, "the rest": 3}, "shares_of_the_lowest_empty_state_percent": {"Cu 3d": 62, "O 2p": 26, "Er 5d": 5, "the rest": 7}}, "ground_state": {"method": "r²SCAN+U", "program": "our DFT code", "energy_above_hull_meV_per_atom": 19, "magnetic_order_without_4f_moments": "antiferromagnetic"}, "notes_on_the_results": {"notes": ["The remaining notes are on the crystal's structure and ground state.", "The electrons with a U may settle in several states, and this is the lowest that a search found in this cell."]}, "run_times": {"this_property": ["Our DFT code, r²SCAN+U single point with density of states (36 atoms, 63 k-points, 480-point k-mesh for the density of states, spin-polarised): 9.3 min on 16 vCPUs (AMD EPYC)."]}}